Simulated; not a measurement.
{"formula": "Na2CuH3", "space_group": "Cmce", "property": "point defect", "of": {"defect": "interstitial H"}, "method": {"name": "r²SCAN supercell at one k-point, searched from several starting structures in PBEsol, corrected for its size, and set against HSE06's band edges", "program": "VASP 6.6.1, with our DFT code for the band edges and the permittivity, and pydefect 0.10.1 for the correction", "known_error": "Hydrogen's levels were 0.07 eV from measured ones on average in eight semiconductors, though in wide gaps it came out deep where a shallow state is also seen; formation energies were 0.5 eV off for Schottky and Frenkel pairs, nearly all in halides, and a like calculation of neutral oxygen vacancies was 0.8 eV off."}, "notes": ["Charges from +1 to −1 were calculated, in a supercell of 96 atoms whose images lie 10.1 Å apart. There, at one mean-value k-point, away from Γ, VASP relaxed twelve defect structures with PBEsol, and then, with r²SCAN, the best at each charge that the defect held. A relaxation stops, often at its first step in the second functional, once it is predicted to gain under 4 meV more in the first or 8 meV in the second, and that gain is counted. One that runs out of steps may have up to 50 meV left. The size correction (after Kumagai and Oba) uses a static permittivity of 9.9 to 12.4 by axis.", "The remaining notes are on the crystal's structure and ground state.", "The gap in r²SCAN is typically 20 to 30% too narrow, by our tests."], "caution": "Some of these results are doubtful; see the notes after them.", "structure": {"cell": {"a": 5.058, "b": 9.865, "c": 11.423}, "sites": [["Na", "8f", 0, 0.0472, 0.1527], ["Na", "8f", 0, 0.1508, 0.5708], ["Cu", "8f", 0, 0.2462, 0.3298], ["H", "8e", 0.25, 0.303, 0.25], ["H", "8f", 0, 0.0868, 0.366], ["H", "8f", 0, 0.1553, 0.9456]], "relaxed_in": "r²SCAN", "starting_structure": "a guess, made by putting other elements into another crystal's structure, and relaxing or resizing it with learned potentials"}, "values": {"host_band_gap_eV": 3.65, "stable_charges": [1, 0, -1], "transition_levels": [{"charges": "+1/0", "above_valence_band_eV": 1.74, "below_conduction_band_eV": 1.91}, {"charges": "0/-1", "above_valence_band_eV": 1.82, "below_conduction_band_eV": 1.82}], "formation_energy_with_fermi_level_at_valence_band_top_eV": {"+1": -0.31, "0": 1.43, "-1": 3.25}, "formation_energy_with_fermi_level_in_mid_gap_eV": 1.43, "growth_for_these_energies": {"chemical_potentials_from_elements_at_0_K_eV": {"H": -0.2}, "in_equilibrium_with": ["elemental Cu", "solid NaH from the Materials Project"]}, "unpaired_electrons": {"+1": 0, "0": 1, "-1": 0}, "capture_of_a_carrier": {"charge_before": 0, "captures": "electron", "zero_phonon_line_eV": 1.83, "relaxation_energy_eV": 1.28, "mean_phonon_energy_meV": null, "huang_rhys_factor": null, "classical_barrier_to_nonradiative_capture_eV": null, "emission_peak_if_radiative_eV": null, "emission_width_at_300_K_eV": null}}, "ground_state": {"method": "r²SCAN", "program": "our DFT code", "energy_above_hull_meV_per_atom": 0, "magnetic_order": "none"}, "notes_on_the_results": {"notes": ["Aligned by the mean electrostatic potential, HSE06's valence-band top lies 0.68 eV below r²SCAN's, and its conduction-band bottom 0.06 eV above r²SCAN's, whose gap is 2.90 eV with the supercell's settings. Unless it is said below, a deep level stays put while those edges move, so its depth changes by that edge's shift.", "At a charge of −1, it has 4 Na at 2.02 to 2.07 Å. At a charge of 0, with one unpaired electron and 57% of the atoms' spin on two Cu, it has 2 Cu at 1.65 Å and 2 Na at 2.16 Å. At a charge of +1, it has 2 Cu at 1.59 Å, 1 H at 1.92 Å and 2 Na at 2.24 Å.", "By these energies the crystal can't form from H₂ at 1000 K and 1 bar (−0.71 eV for H), so the growth that needs the least of that gas is taken, whether or not it is the best. From H₂ gas at 1000 K and 1 bar, whatever else that would form, H⁺ costs 0.20 eV with the Fermi level at the valence-band top.", "At a charge of 0 the defect can capture an electron from the conduction-band bottom, which frees 1.83 eV. The atoms then rearrange, by 9.1 amu^½ Å in mass-weighted distance, and give 1.28 eV to phonons, so the emission peaks at 0.55 eV. Of that relaxation, 0.26 eV is the correction for the cell's size, mostly for the ions' polarisation beyond it. The motion and its forces are only those within the cell. An atom moves by 1.5 Å or more, so that distance is too long if a like site lies nearer. By the forces that set off that motion, the phonons' mean energy is 72 meV, and so the Huang–Rhys factor is 18. That makes the band 0.71 eV wide at half its height in the cold, and 0.76 eV at 300 K. The two states' parabolas cross 0.06 eV up, which is the classical barrier to capture without light. Any error in HSE06's gap passes into these energies. One pair of parabolas doesn't describe so long a move, so the phonons' energy, the Huang–Rhys factor and the barrier can't be trusted. By these energies so much of what the capture frees goes to phonons that it would hardly give light, so its peak and width are only for information. In our tests in GaN, this method's emission peaks were 0.15 to 0.9 eV too low.", "With the Fermi level less than 0.31 eV above the valence-band top, or less than 0.40 eV below the conduction-band bottom, its energy is below zero, so it would form until it had pushed the Fermi level back.", "The charge 0 is stable by only 0.04 eV, which is within this method's error, so it may not be stable at all. Only its likeliest places were calculated, so a lower one may have been missed. Only the nearest neighbours are listed, so longer bonds may be left out. HSE06 often makes so wide a gap too narrow, by a few tenths of an eV or, in the widest, by over 2 eV, so levels may lie further from one edge or both than is given, and one just inside the true gap may be missed. The edges' error also passes into the formation energies of charged states, and of those with a shallow or localised carrier.", "The remaining notes are on the crystal's structure and ground state.", "Learned potentials relaxed some other structures of this formula and put them higher, and DFT didn't calculate them, so one may still be lower."]}, "run_times": {"this_property": ["Our DFT code, r²SCAN single point (24 atoms, 30 k-points): 9 s on 4 vCPUs (Intel Xeon).", "Our DFT code, HSE06 single point with band energies (24 atoms, 30 k-points, bands at 2 k-points): 54 s on 16 vCPUs (AMD EPYC).", "Our DFT code, r²SCAN single point with band energies (24 atoms, 108 k-points, bands at 4 k-points): 18 s on 4 vCPUs (Intel Xeon).", "Our DFT code, r²SCAN DFPT Γ-point phonons, permittivity and Born charges with their ground state (24 atoms, 81 k-points, further k-points of its own for the field's response): 84 s on 16 vCPUs (Intel Xeon).", "pydefect, finite-size charge corrections, 20 runs: 2 to 3 s each on 4 vCPUs (AMD EPYC), summing to 42 s.", "Its runs, timed or not, include those on the perfect crystal, and any on an element, but not those behind its hull of competing phases."]}}